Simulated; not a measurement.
{"formula": "ScMnZn4", "space_group": "F-43m", "property": "optical response and colour of a metal", "method": {"name": "r²SCAN", "program": "dft", "known_error": "In our tests on 21 metals, its reflectance near 633 nm missed the measured one by 4 percentage points in the median, but by 19 to 28 in copper, TiN and AuAl₂, and in an earlier test by 38 in VN."}, "notes": ["The spectrum is that of independent particles, without local fields or spin–orbit coupling. The free electrons' damping isn't calculated, but taken as 0.1 eV. The transitions between bands are smeared by 0.1 eV, and their lifetimes, which would smooth peaks and dips, are left out.", "A reflectance is a flat surface's at normal incidence, and the colour is that of its mirror reflection in daylight. They and ε are means over polarisations. The film is free-standing and has that mean ε, and the sunlight is AM1.5G. The sphere is far smaller than the wavelength, and a value for a range is a mean over photon energy.", "These are the figures of the magnetic order that is given, and can change much with that order. The plasma energy and colour can be far off if the moments are false. Its magnetic order, with its orbitals, has less symmetry than the structure, and so adds to any difference between polarisations. Domains, or warmth, would average that part out.", "The lowest plasmon is taken as the first energy at which ε₁ rises through zero with an ε₂ under 2, or under 5 if that zero is sharp. The strongest peak of energy loss can lie far higher. Over 8 eV ε₁ often grazes zero, so the plasmon can be many eV wide, and another zero could have counted. Its energy hasn't been tested against measurement.", "The remaining notes are on the crystal's structure and ground state.", "r²SCAN can give a metal moments that are too large, or that the real one lacks, and can choose the wrong order."], "caution": "The crystal's structure or ground state is in some doubt; see the notes after the results.", "structure": {"cell": {"a": 7.168}, "sites": [["Sc", "4a", 0, 0, 0], ["Mn", "4c", 0.25, 0.25, 0.25], ["Zn", "16e", 0.6249, 0.6249, 0.6249]], "relaxed_in": "r²SCAN", "starting_structure": "a calculated one from the Alexandria database"}, "values": {"unscreened_plasma_energy_of_free_electrons_eV": 2.73, "lowest_plasmon_eV": 13.4, "interband_onset_eV": null, "reflectance_percent": {"450 nm": 51, "550 nm": 55, "633 nm": 63, "650 nm": 64}, "permittivity_at_633_nm": {"ε1": -8.5, "ε2": 19}, "interband_ε2": {"0.5 eV": 90, "0.75 eV": 58, "1 eV": 49, "1.25 eV": 38, "1.5 eV": 29, "2 eV": 18, "3 eV": 12, "5 eV": 11}, "plasmonic_quality_−ε1/ε2_at_633_nm": 0.45, "colour_CIELAB": {"L*": 80, "a*": 4, "b*": 5, "C*": 6}, "sunlight_absorbed_by_an_opaque_piece_percent": 38, "daylight_through_a_10_nm_film_percent": 27, "width_of_hyperbolic_range_eV": null, "absorption_of_a_small_sphere_in_water_um2_per_um3": {"400 to 700 nm": 18, "700 to 1350 nm": 4.2}, "mean_interband_ε2_from_800_to_2500_nm": 49}, "ground_state": {"method": "r²SCAN", "program": "dft", "energy_above_hull_meV_per_atom": 24, "magnetic_order": "antiferromagnetic"}, "notes_on_the_results": {"notes": ["The free electrons' plasma energy is 2.73 eV (2.8 at 45° from c, 2.8 at 35° from a and 2.6 at 55° from b). The mean ε₁ first rises through zero at 3.53 eV, but with an ε₂ of 9.4 that is too damped to count as a plasmon. The lowest zero that is sharp, or has little loss, is the plasmon at 13.40 eV.", "Up to 8 eV, the mean ε₂ of the transitions between bands has a local peak of 14 at 4.7 eV. It is already over 1 at 0.3 eV, the lowest energy that is looked at, so no onset is given. A clear window, in which it stays under 1 just above the plasmon, is looked for only where the plasmon lies under 5 eV.", "At 633 nm, depending on the polarisation, the reflectance runs from 61 to 63%, a contrast of 2 points.", "The absorption of a small sphere of it in water has no strong, clear peak between 0.5 and 5 eV, but rises to 45 μm² per μm³ by 5 eV. The sphere's plasmon needs ε₁ near −3.5 and a small ε₂.", "From 3.29 eV to 3.61 eV, ε₁ is negative for one polarisation and positive for another, and that is the widest of several such stretches. But to count as hyperbolic it has to be larger in size than ε₂ in both, and no such range is 0.05 eV wide. Within that stretch it comes nearest at 3.48 eV, where ε is −1.2 + 9.5i at 35° from a and 1.2 + 9.8i at 55° from b.", "The order of its spins splits polarisations that the structure makes alike, so its contrast between polarisations and any hyperbolic range may owe something to that order, and aren't given as values.", "The remaining notes are on the crystal's structure and ground state.", "In its magnetic order, a distortion strains the crystal by up to 0.5% and shifts atoms by up to 0.03 Å, which is averaged out in the structure that is given."]}, "run_times": {"this_property": ["r²SCAN single point with independent-particle optics (12 atoms, 500 k-points, 152 bands, k·p interpolation between the k-points, spin-polarised): 2.2 min on 16 vCPUs (Intel Xeon)."]}}